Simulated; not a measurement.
{"formula": "ZrO2", "space_group": "P2_1/c", "property": "the elastic constants, and the bulk, shear and Young's moduli", "method": {"name": "small strains, starting from the crystal as relaxed in RPBE", "program": "our DFT code", "run_in": "RPBE", "as_run": ["Our DFT code strained the relaxed crystal, in RPBE."], "in_general": "The cell is strained slightly along each independent direction, its atoms are relaxed, and the elastic constants are read from the stresses, in the ground state's own method and magnetic order. The moduli are Hill's means for a dense polycrystal at 0 K. They say how a perfect crystal gives at first, and nothing of when it yields or breaks. Our DFT code, VASP or ABINIT gives the forces and stresses, and our own scripts fit the constants to them. Outside our DFT code they also relax the atoms, and they correct VASP's stress for its cutoff."}, "notes": ["Our DFT code strained the relaxed crystal, in RPBE."], "values": {"bulk_modulus_in_GPa": 171, "shear_modulus_in_GPa": 80, "Young's_modulus_in_GPa": 207}, "structure": {"cell": {"a": 5.23, "b": 5.269, "c": 5.431, "beta": 99.73}, "sites": [["Zr", "4e", 0.2253, 0.0451, 0.289], ["O", "4e", 0.0467, 0.7435, 0.5287], ["O", "4e", 0.4378, 0.1787, 0.6453]], "relaxed_in": "RPBE", "starting_structure": "a measured one from the Crystallography Open Database"}, "notes_on_the_results": {"notes": ["Elastic constants in GPa (atoms relaxed under strains of about 1%, x along a and y in the plane of a and b): C₁₁ = 299, C₁₂ = 133, C₁₃ = 91.7, C₂₂ = 314, C₂₃ = 124, C₃₃ = 254, C₄₄ = 61.0, C₅₅ = 76.3, C₆₆ = 104, C₁₅ = 38.3, C₂₅ = 2.3, C₃₅ = −7.4, C₄₆ = −5.9.", "A polycrystal, by Hill's mean: bulk modulus 171 GPa, shear modulus 79.9 GPa, Young's modulus 207 GPa, Poisson's ratio 0.30."]}, "run_times": {"this_calculation": ["Our DFT code, RPBE relaxation in a fixed cell for the elastic constants, 5 runs (12 atoms, 126 k-points): from 9 s (3 steps) to 45 s (6 steps) on 4 vCPUs, summing to 2.7 min.", "Our DFT code, RPBE relaxation in a fixed cell for the elastic constants, 4 runs (12 atoms, 126 k-points): from 8 s (5 steps) to 16 s (6 steps) on 16 vCPUs, summing to 50 s.", "Together these used 24 vCPU-minutes."]}}